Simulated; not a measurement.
{"formula": "MnGe", "space_group": "P2_13", "property": "surface energy and work function", "of": {"face": "(1 1 0)", "termination": "Ge, with MnGe at 0.68 Å beneath it as cut"}, "method": {"name": "r²SCAN on a slab", "program": "dft", "known_error": "In our r²SCAN tests on four faces of Fe and Ni, work functions were 0.25 to 1.0 eV too low, and Fe's mean surface energy matched measurement; other magnets' are untested."}, "notes": ["The slab was started in the crystal's magnetic order, and no other was tried at the face.", "The surface stress is rough: in our test on one face of a metal, it went from 0.8 to 1.9 N/m with the mesh and the thickness.", "The moments are sizes, for each element's outermost atoms, however deep those lie. Each is within a sphere whose radius is about 0.4 of its atom's shortest bond, so a change in that bond at the face changes the value by that alone.", "The cut breaks 30.3 Mn–Ge (2.49 to 2.72 Å) and 12.1 Mn–Mn (2.99 to 3.07 Å) bonds per nm², for the two new faces together.", "The slab is bare and stoichiometric. A learned potential (PET-OMat) chose its cut and starting positions, from which r²SCAN relaxed it. A reconstruction may have been missed, and no other thickness was tried.", "The remaining notes are on the crystal's structure and ground state.", "A real form can lie above another if it is made at high pressure or temperature. DFT can also misrank two forms, as r²SCAN puts rutile above anatase, and hcp Co above bcc.", "A non-collinear magnetic order, of which none was calculated, may be lower.", "r²SCAN can give a metal moments that are too large, or that the real one lacks, and can choose the wrong order.", "r²SCAN's large moments on Mn made several metals' volumes over 5% too large in our tests."], "caution": "The crystal's structure or ground state is in some doubt; see the notes after the results.", "values": {"surface_energy_J_per_m2": 0.87, "work_function_eV": 4.68, "tensile_surface_stress_averaged_over_directions_N_per_m": 0.8, "outer_atoms_move_out_from_slab_middle_A": {"Ge": 0.11}, "moment_within_spheres_of_topmost_atoms_μB": {"Mn": 3.58}, "their_moment_within_spheres_in_the_crystal_μB": {"Mn": 3.02}}, "structure": {"cell": {"a": 4.855}, "sites": [["Mn", "4a", 0.3619, 0.3619, 0.3619], ["Ge", "4a", 0.6558, 0.6558, 0.6558]], "relaxed_in": "r²SCAN", "starting_structure": "a calculated one from the Materials Project", "slab": {"atoms": 32, "thickness_A": 13.9, "surface_cell": {"a": 4.83, "b": 6.83, "gamma": 90.0}}}, "ground_state": {"method": "r²SCAN", "program": "dft", "energy_above_hull_meV_per_atom": 88, "magnetic_order": "antiferromagnetic"}, "notes_on_the_results": {"notes": ["The remaining notes are on the crystal's structure and ground state.", "Another structure of this formula, one built by analogy with a form of NiGe, in space group P6_3/mmc, lies 57 meV per atom below the crystal.", "In its magnetic order, a distortion strains the crystal by up to 1.0% and shifts atoms by up to 0.04 Å, which is averaged out in the structure that is given."]}, "run_times": {"this_property": ["The learned potential PET-OMat, first guess at the structure, which DFT may not use (16 atoms): 7 s on 4 vCPUs (AMD EPYC).", "The learned potential PET-OMat, screening and relaxations of candidate slabs, 3 runs (at most 96 atoms): from 83 s to 2.6 min (both of those: 1 face) on 16 vCPUs (AMD EPYC), summing to 6.7 min.", "r²SCAN relaxation in a fixed cell, 3 runs (spin-polarised, cell with vacuum): from 30 min (32 atoms, 48 k-points, 5 steps) to 5.2 h (64 atoms, 24 k-points, 7 steps) on 16 vCPUs (AMD EPYC), summing to 7.5 h.", "r²SCAN relaxation in a fixed cell (64 atoms, 24 k-points, spin-polarised, cell with vacuum, 15 steps): 93 min on 32 vCPUs (AMD EPYC).", "r²SCAN single point, 4 runs (spin-polarised): from 2.5 min (16 atoms, 960 k-points) to 13 min (32 atoms, 96 k-points, cell with vacuum) on 16 vCPUs (AMD EPYC), summing to 31 min.", "r²SCAN single point, 3 runs (spin-polarised, cell with vacuum): from 8.3 min (48 atoms, 64 k-points) to 23 min (64 atoms, 40 k-points) on 32 vCPUs (AMD EPYC), summing to 50 min.", "Together these used 207 vCPU-hours.", "These runs were for 4 cuts of its faces together."]}}